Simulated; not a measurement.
{"formula": "RbPm2F7", "space_group": "Cmmm", "property": "effective masses", "method": {"name": "r²SCAN without spin–orbit coupling or phonons, as the bare bands' conductivity masses, averaged over each edge's carriers at 300 K", "program": "Our DFT code and BoltzTraP2 26.3.1"}, "notes": ["A carrier's mass is the harmonic mean over directions.", "The distance to the next band is the least at one k-point, among the states within 0.1 eV of the edge.", "Real 4f levels, which are left out, can lie within the gap, and then take the place of a band edge.", "Values are capped at 50 mₑ. A heavier mass is only rough, and the interpolation's noise can make it far too light.", "The remaining notes are on the crystal's structure and ground state.", "Pm is calculated as trivalent, with its 4f electrons held in the core, so their moment and levels are left out. Its PAW file is pslibrary's, regenerated with an added f projector that was set by agreement with VASP.", "The gap in r²SCAN is usually too narrow, but the 4f levels that are left out, above all Pr's and Tb's, can really lie inside a wide gap, and make the real one narrower still."], "caution": "Some of these results are doubtful; see the notes after them.", "structure": {"cell": {"a": 7.27, "b": 11.614, "c": 4.501}, "sites": [["Rb", "2a", 0, 0, 0], ["Pm", "4j", 0, 0.305, 0.5], ["F", "2c", 0.5, 0, 0.5], ["F", "4i", 0, 0.2806, 0], ["F", "8q", 0.1903, 0.1432, 0.5]], "relaxed_in": "r²SCAN", "starting_structure": "a calculated one from the Open Quantum Materials Database"}, "values": {"electron_mass_mₑ": 0.6, "electron_masses_by_direction_mₑ": {"along c": 0.56, "along a": 0.61, "along b": 0.65}, "electron_density_of_states_mass_mₑ": 0.6, "effective_density_of_conduction_states_at_300_K_per_cm3": 1.2e+19, "conduction_bottom_at": "Γ", "distance_to_the_next_conduction_band_eV": 1.15, "hole_mass_mₑ": 4.6, "hole_masses_by_direction_mₑ": {"along a": 2.1, "along b": 5.9, "along c": "over 50"}, "hole_density_of_states_mass_mₑ": 14, "effective_density_of_valence_states_at_300_K_per_cm3": 1.4e+21, "valence_top_at": "Γ", "distance_to_the_next_valence_band_eV": 0.0}, "ground_state": {"method": "r²SCAN", "program": "our DFT code", "energy_above_hull_meV_per_atom": 74, "magnetic_order_without_4f_moments": "none"}, "notes_on_the_results": {"notes": ["Holes, whose edge lies at Γ: 2.10 mₑ along a, 5.88 along b and 690 along c, with a harmonic mean of 4.62. Their density-of-states mass, with all bands and valleys, is 14.3 mₑ. At the edge's own wavevector, the next band lies 0.03 eV lower. Among the states within 0.1 eV of the edge, that vertical distance falls to zero."], "on_the_method": {"known_error": "We have no test on bands as narrow as its holes', whose masses depend strongly on the functional, and whose real carriers often hop as small polarons."}}, "run_times": {"this_property": ["Our DFT code, r²SCAN single point with band energies, 2 runs (10 atoms, 48 k-points): 6 s (bands at 1 k-point) and 17 s (bands at 60 k-points) on 4 vCPUs (Intel Xeon).", "Our DFT code, r²SCAN single point with band energies, 4 runs (10 atoms, 48 k-points): from 5 s (bands at 278 k-points) to 17 s (bands at 320 k-points) on 16 vCPUs, summing to 33 s.", "BoltzTraP2, band interpolation and Boltzmann transport (10 atoms, 4 bands, 563 irreducible k-points): 5 s on 4 vCPUs (AMD EPYC).", "Together these used 11 vCPU-minutes."]}}